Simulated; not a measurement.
{"title": "Selective deposition: a molecule's loss from a full layer of Si(nPr)(OMe)₃ [trimethoxy(propyl)silane] on bare W(110), by heat", "notation": "A star marks what is bound to the surface. Where an atom or a bond is called the face's, it may be the layer's.", "scope": "Only a few sorts of loss were searched, and “the by-product” is whatever leaves the layer. The molecule's going back as it came isn't among them. What a scission leaves on the metal wasn't followed further. No other isomer of what leaves was searched.", "series": [{"series": "Selective deposition: a molecule's loss from a layer of Si(nPr)(OMe)₃ [trimethoxy(propyl)silane] on each surface, by heat", "what_changes": "the surface"}, {"series": "Selective deposition: a molecule's loss from a layer of each inhibitor on bare W(110), by heat", "what_changes": "the inhibitor"}], "method": {"slab": "The slab was cut from the bulk crystal, with 4 atomic layers. The lowest 2 are held at the bulk's places. Its pattern was then repeated in a wider cell. It carries a layer of SiC₅H₁₃O₂ and CH₂O from Si(nPr)(OMe)₃, held by Si–W and O–W bonds (Si(nPr)(OMe)₃ → SiC₅H₁₃O₂* + CH₂O* + ½ H₂), with 3 in the cell, or 2.0 per nm². Learned potentials proposed that packing, and it's full by our own criterion. For each sort of loss up to three molecules were tried, from the half that the potential finds better held (or the nearest pairs, for a disulfide), and the easiest is given. A weaker one may go sooner, and the last ones later. For this record DFT relaxed all but the 42 held atoms of the slab's 159 (W₈₄Si₃C₁₈H₄₅O₉), in a periodic cell of 12.94 by 12.94 Å at 118° (1.48 nm²) that is 30 Å high.", "dft": "Plane-wave PAW DFT, with a cutoff of 540 eV (around which the plane waves fade out), a 2×2 mesh of k-points shifted from Γ by 0.5 and 0.5 of a step, Gaussian smearing of 0.2 eV and a dipole correction. Structures were converged on r²SCAN+rVV10's own forces, to 0.03 eV/Å unless a doubt says otherwise, by our optimiser, in which a learned potential only chooses the next point. Each energy is then a single point with a search for lower electronic states, magnetic ones included. The values in optB88-vdW, rev-vdW-DF2 and RPBE are such single points on r²SCAN+rVV10's structures, and not those methods' own minima or saddles. RPBE has no dispersion term, so can put a state that dispersion binds, as it does a large adsorbed molecule, far too high.", "search_for_reactions": "The sorts of reaction were chosen by rule, from the molecule's groups and the face's sites. Each was searched with the potential PET-MAD (PET-MAD-S 1.6, learned from r²SCAN without spin), with D3(BJ) added, from many conformers at a few sites of each kind, by climbing from half-made bonds and by driving them. DFT followed the likeliest paths of the likeliest sorts, going by their tops and by how firmly their products are held. A product is its own path's, and a lower one may lie at another site. A saddle has a negative curvature in DFT, and was followed down on both sides. No barrier was searched for between the layer and a path's own start. A lower path, or another reaction altogether, may exist.", "warnings": "The optimiser's points go through the program's interface for dynamics, which can warn of a trajectory's energy whenever the search jumps to an unrelated structure. A real change of electronic state at a given structure shows against its single point, and is then listed as a doubt.", "states": "All of these are r²SCAN+rVV10's, unless a key names another method. An atom's number is its place in the cell, and a bonded neighbour is any atom within about 1.3 times the sum of the covalent radii, which at a saddle can be a mere contact. Energies count from the surface before the step, with any arriving gas far away. An imaginary wavenumber is from DFT's curvature along a direction that the optimiser's model gave, so its size is a lower limit. The dipole is the whole cell's, and is positive where its positive end is on top. Positions are those of the molecule and the atoms that hold it, with the vacuum along +z."}, "known_errors": ["This method's transition states missed our check against measurements: r²SCAN+rVV10 put 18 of 19, mostly of small molecules on silicon and metals, lower against the gas than experiments do, and was off by 0.38 eV on average (76% of their mean size, or 3.7 decades in a rate at 250 °C), and rev-vdW-DF2 by 0.30 eV (59%). A second check judged r²SCAN+rVV10's mean errors by pass marks that we fixed beforehand. Its measurements are mostly of small molecules, and its desorptions mostly of weakly bound ones, near 200 K. The 55 free-energy barriers to desorption from metals were 22% off, mostly too high, which passes, but is no better than guessing one value for all (rev-vdW-DF2 was 30% off, mostly too low, and misses). Without Au and Ag r²SCAN+rVV10's error is 32%, which would miss. The 31 on bare oxides and graphite were 18% off, which passes (rev-vdW-DF2 was 29% off, and misses). The 20 prefactors of desorption were 1.5 decades off, mostly too high, which only just passes, but is no better than guessing one value for all. The 16 free-energy barriers to a first reaction on metals were 26% off, mostly too low, which misses (rev-vdW-DF2 was 26% off, mostly too low, and misses). The 14 free-energy barriers to a layer's decomposition on metals were 51% off, mostly too high, which misses, and is no better than guessing one value for all (rev-vdW-DF2 was 50% off, and misses). The worst was four times too high, in a perfect layer that left its fragments no free site, and 3 more layers gave no value. The 10 chances that a precursor reacts at a collision were 4.2 decades off, too high in 8, which misses, and is no better than guessing one value for all (rev-vdW-DF2 was 4.0 decades off, too high in 8, and misses). About half of those references are our estimates from the dose that saturates a face, whereas the calculation is for its best site. The 12 chances that H₂ or CH₄ reacts at a collision with a metal were 1.6 decades off, too high in 12, which passes (rev-vdW-DF2 was 1.0 decades off, too high in 10, and passes). The 43 full layers' densities were 27% off, which misses. On metals the outcome was right for 42 of 43 molecules that react on heating, and 18 of 27 that leave whole, which misses. Another 5 of its slowest cases hadn't ended. No rate was checked for a precursor of Mo, Ru or Hf, on a native oxide, or for any precursor on a layer.", "Outside the rates, energies are electronic ones, extrapolated to no smearing, with no zero-point, thermal or entropy terms and no spin–orbit coupling. They hold for this slab and coverage, and the slab's size wasn't varied for this case.", "The layer is one small, perfect patch, and its neighbours' rearranging adds noise to every energy. A molecule beside a gap, a step or an earlier loss may go much sooner. One that has made further bonds to the face or to its neighbours, which this layer leaves out, may go much later.", "These are calculated steps on ideal slabs, and no forecast of whether or where a film grows, even where the methods agree. A rule that we built on such steps called 22 of 50 published cases of selective deposition rightly (44%), where always saying “no selectivity” gets 25."], "doubts": ["Some of these results are doubtful; see the notes after them."], "reactions": [{"sort": "Si–C scission", "equation": "C₅H₁₃O₂Si* → C₃H₇* + C₂H₆O₂Si*", "reacting_bonds": {"where_the_path's_search_began": "with the C brought to a W atom bonded to one O, one Si and ten W, for the first molecule that was tried", "bonds_to_break": ["Si135–C138"], "pairs_that_the_search_drew_together": ["C138–W65"]}, "outcome": "One saddle was found on the path.", "doubts": ["Some of these results are doubtful; see the notes after them."], "values": [{"quantity": "energy of the highest saddle, from the surface before it", "eV": {"r²SCAN+rVV10": 1.56, "optB88-vdW": 1.53, "rev-vdW-DF2": 1.5, "RPBE": 1.68}, "agreement": "The slab's 3 methods with dispersion agree on the sign, and span 0.06 eV, or 4% of r²SCAN+rVV10's value. RPBE, without dispersion, has the same sign as r²SCAN+rVV10."}, {"quantity": "reaction energy with all the products on the surface, from the surface before it", "eV": {"r²SCAN+rVV10": 1.3, "optB88-vdW": 1.33, "rev-vdW-DF2": 1.28, "RPBE": 1.47}, "agreement": "The slab's 3 methods with dispersion agree on the sign, and span 0.05 eV, or 4% of r²SCAN+rVV10's value. RPBE, without dispersion, has the same sign as r²SCAN+rVV10."}], "states": [{"state": "the path's start", "is": "a minimum", "energy_eV": 0.41, "lengths_Å": {"Si135–C138": 1.9, "C138–W65": 3.94}, "other_bonds_since_the_reactants": "W70–Si135 and W71–O147 parted"}, {"state": "the saddle", "is": "a saddle", "energy_eV": 1.56, "lengths_Å": {"Si135–C138": 2.65, "C138–W65": 3.66}, "imaginary_wavenumber_per_cm": 113, "bonded_neighbours_Å": {"W65": "O152 2.23, 10 W at 2.70 to 3.18", "Si135": "O147 1.66, O152 1.72, W71 2.35", "C138": "H144 1.10, H145 1.10, C137 1.53, W70 2.30"}, "bader_charges_e": {"W65": 0.28, "Si135": 1.52, "C138": -0.37}, "work_function_eV": 3.1, "dipole_e_Å": 1.6, "other_bonds_since_the_reactants": "W70–C138 and W71–Si135 formed, and W70–Si135 and W71–O147 parted"}, {"state": "the path's end", "is": "a minimum", "energy_eV": 1.3, "lengths_Å": {"Si135–C138": 3.41, "C138–W65": 3.53}, "bonded_neighbours_Å": {"W65": "O152 2.30, 10 W at 2.71 to 3.17", "Si135": "O147 1.66, O152 1.72, W71 2.38, W66 2.74", "C138": "H145 1.09, H144 1.10, C137 1.53, W70 2.22"}, "bader_charges_e": {"W65": 0.26, "Si135": 1.35, "C138": -0.35}, "work_function_eV": 3.19, "dipole_e_Å": 1.52, "other_bonds_since_the_reactants": "W66–Si135, W70–C138 and W71–Si135 formed, and W70–Si135 and W71–O147 parted"}], "positions_Å": {"the saddle": "W65 2.12 6.50 12.69; W70 4.57 7.69 12.82; W71 1.94 9.34 12.66; Si135 2.01 8.33 14.79; C137 5.17 8.86 15.96; C138 4.57 7.73 15.12; H144 5.12 6.79 15.30; H145 3.65 7.46 15.68; O147 1.66 8.69 16.37; O152 1.90 6.62 14.91", "the path's end": "W65 2.13 6.53 12.69; W66 -0.54 8.14 12.64; W70 4.60 7.68 12.80; W71 1.97 9.34 12.68; Si135 1.26 8.31 14.70; C137 5.02 8.73 15.93; C138 4.58 7.58 15.02; H144 5.15 6.67 15.30; H145 3.57 7.32 15.33; O147 0.76 8.58 16.26; O152 1.70 6.66 14.94"}, "notes_on_the_results": {"doubts": ["Its top has no imaginary vibration among the atoms that were moved, so it's very flat, or needs more of the face to move.", "The path's start lies 0.41 eV above the surface before the step. No path up to it was converged, so a higher saddle may lie there."]}}], "notes_on_the_results": {"doubts": ["In C₅H₁₃O₂Si* → C₃H₇* + C₂H₆O₂Si* nothing was followed to the gas. Its products lie where the path ended, which may be far above their lowest places. So the molecule may decompose nearly as fast as it crosses that top.", "Its molecules also rest on the face by a fully bonded N, O or S. Scissions at that atom weren't searched, so the layer may go far sooner than this."]}, "run_times": ["r²SCAN+rVV10 relaxation, with the learned potential PET-MAD choosing the steps (159 atoms): 185 s on 16 vCPUs (AMD EPYC).", "r²SCAN+rVV10 single point, with a search for lower electronic states, 4 runs (159 atoms): 1,066 to 4,177 s each on 16 vCPUs (AMD EPYC, Intel Xeon).", "search for the step's paths with the learned potential PET-MAD and D3(BJ) (159 atoms): 4,787 s on 32 vCPUs (AMD EPYC).", "r²SCAN+rVV10 search for saddles and their ends in the DFT code, with the learned potential PET-MAD choosing the steps (159 atoms): 3,128 s on 16 vCPUs (AMD EPYC).", "rev-vdW-DF2 single point, with a search for lower electronic states (159 atoms): 648 s on 16 vCPUs (AMD EPYC).", "optB88-vdW single point, with a search for lower electronic states (159 atoms): 865 s on 16 vCPUs (Intel Xeon).", "RPBE single point, with a search for lower electronic states (159 atoms): 729 s on 16 vCPUs (AMD EPYC).", "rev-vdW-DF2 single points on 2 structures in the DFT code, with a search for lower electronic states (159 atoms): 1,550 s on 16 vCPUs (Intel Xeon).", "optB88-vdW single points on 2 structures in the DFT code, with a search for lower electronic states (159 atoms): 1,651 s on 16 vCPUs (Intel Xeon).", "RPBE single points on 2 structures in the DFT code, with a search for lower electronic states (159 atoms): 1,506 s on 16 vCPUs (Intel Xeon).", "r²SCAN+rVV10 force constants by finite differences in the DFT code, 2 runs (159 atoms): 2,810 to 2,858 s each on 16 vCPUs (Intel Xeon)."]}